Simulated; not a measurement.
{"formula": "AuAl2", "space_group": "Fm-3m", "property": "plasma frequency and Fermi velocity", "method": {"name": "r²SCAN", "program": "The DFT code and BoltzTraP2 26.3.1", "known_error": "In our tests on 28 metals, its plasma frequencies missed the measured ones by 13% in the median and were mostly too high, most of all in the magnets Fe and FeSn, at 1.7 and 2.6 times the measured."}, "notes": ["BoltzTraP2 interpolated the bands from 145 irreducible k-points. The sums over the Fermi surface are at 300 K, without spin–orbit coupling. The plasma frequency is Drude's, unscreened. All electrons are taken to have one mean free path λ, which isn't calculated. Correlations that make electrons heavier are left out."], "values": {"plasma_frequency_eV": 7.77, "rms_fermi_velocity_1e5_m_per_s": 11.9, "resistivity_times_mean_free_path_1e-16_ohm_m2": 10.1}, "structure": {"cell": {"a": 6.01}, "sites": [["Au", "4a", 0, 0, 0], ["Al", "8c", 0.25, 0.25, 0.25]], "relaxed_in": "r²SCAN", "starting_structure": "a measured one from the Crystallography Open Database"}, "ground_state": {"method": "r²SCAN", "program": "dft", "energy_above_hull_meV_per_atom": 0, "magnetic_order": "none"}, "run_times": {"this_property": ["r²SCAN single point with band energies, 3 runs (3 atoms, 9×9×9 k-mesh): from 1 s (bands at 56 k-points) to 3 s (bands at 320 k-points) on 4 vCPUs (AMD EPYC), summing to 6 s.", "BoltzTraP2, band interpolation and Boltzmann transport, 2 runs (3 atoms, 3 bands): 10 s (56 irreducible k-points) and 10 s (145 irreducible k-points) on 4 vCPUs (Intel Xeon).", "Together these used 1.7 vCPU-minutes."]}}